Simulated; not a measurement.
{"formula": "RhF6", "space_group": "Pnma", "property": "effective masses", "method": {"name": "r²SCAN+rVV10 without spin–orbit coupling or phonons, as the bare bands' conductivity masses, averaged over each edge's carriers at 300 K", "program": "The DFT code and BoltzTraP2 26.3.1"}, "notes": ["A carrier's mass is the harmonic mean over directions.", "The distance to the next band is the least at one k-point, among the states within 0.1 eV of the edge.", "The masses are averaged over magnetic domains.", "The moments are held in their order, which a real crystal may have lost at 300 K. Another order, even of nearly the same energy, can halve or double a heavy mass.", "Values are capped at 50 mₑ. A heavier mass is only rough, and the interpolation's noise can make it far too light.", "The remaining notes are on the crystal's structure and ground state.", "Without a U, the gap in r²SCAN+rVV10 of a compound with moments on an open d shell can be several times too narrow.", "r²SCAN+rVV10 can choose the wrong magnetic order, or give one to a crystal that really has none."], "caution": "Some of these results are doubtful; see the notes after them.", "values": {"electron_mass_mₑ": 40, "electron_masses_by_direction_mₑ": {"along b": 28, "along a": 39, "along c": "over 50"}, "electron_density_of_states_mass_mₑ": 19, "effective_density_of_conduction_states_at_300_K_per_cm3": 2e+21, "distance_to_the_next_conduction_band_of_its_spin_eV": 0.0, "hole_mass_mₑ": 28, "hole_masses_by_direction_mₑ": {"along c": 25, "along b": 27, "along a": 34}, "hole_density_of_states_mass_mₑ": 19, "effective_density_of_valence_states_at_300_K_per_cm3": 2.1e+21, "distance_to_the_next_valence_band_of_its_spin_eV": 0.0}, "structure": {"cell": {"a": 9.039, "b": 8.3, "c": 4.796}, "sites": [["Rh", "4c", 0.1267, 0.25, 0.0887], ["F", "4c", 0.0073, 0.25, 0.7807], ["F", "4c", 0.2452, 0.25, 0.3984], ["F", "8d", 0.011, 0.0942, 0.2479], ["F", "8d", 0.2427, 0.0944, 0.9306]], "relaxed_in": "r²SCAN+rVV10", "starting_structure": "a calculated one from the Materials Cloud three-dimensional crystals database, as copied in the data set Massive Atomic Diversity"}, "ground_state": {"method": "r²SCAN+rVV10", "program": "dft", "energy_above_hull_meV_per_atom": 0, "magnetic_order": "antiferromagnetic"}, "notes_on_the_results": {"notes": ["Electrons: 27.7 mₑ along b, 38.8 along a and 74 along c, with a harmonic mean of 39.8. Their density-of-states mass, with all bands and valleys, is 18.5 mₑ. At the edge's own wavevector, the next band of its spin lies 0.04 eV higher. Among the states within 0.1 eV of the edge, that vertical distance falls to zero.", "The gap of these bands, 1.33 eV, is well under HSE06's, 2.80, so their edges may be other states than the real ones, or have other shapes.", "The magnetic cell is twice as large as the crystal's primitive cell. That folds the bands, so the next band can be the same one, brought from another wavevector.", "The remaining notes are on the crystal's structure and ground state.", "An estimate puts this formula's other structure higher. It rests on a stored DFT result in the DFT code's r²SCAN, shifted by a fit to the scale of the DFT code's r²SCAN+rVV10. Only the shift depends on a structure that a learned potential relaxed.", "The ground state leaves out spin–orbit coupling, which is strong on Rh, and can change or remove the moments, and with them the order and any gap."], "on_the_method": {"known_error": "We have no test on magnets or on crystals of molecules or on bands as narrow as its electrons' and holes', whose masses depend strongly on the functional, and whose real carriers often hop as small polarons."}}, "run_times": {"this_property": ["r²SCAN+rVV10 single point with band energies, 8 runs (56 atoms, 64 k-points, spin-polarised): from 45 s (bands at 1 k-point) to 4.6 min (bands at 160 k-points) on 16 vCPUs, summing to 22 min.", "BoltzTraP2, band interpolation and Boltzmann transport (56 atoms, 48 bands, 169 irreducible k-points): 5 s on 4 vCPUs (AMD EPYC).", "Together these used 5.8 vCPU-hours."]}}